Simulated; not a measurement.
{"formula": "SrVSbO6", "space_group": "P-31c", "property": "Mössbauer parameters", "of": {"nucleus": "121Sb"}, "method": {"name": "r²SCAN", "program": "dft", "known_error": "In our tests its isomer shifts missed 16 measured ones by 0.5 mm/s on average, and its quadrupole couplings missed 83 measured ones of various elements, three of them Sb's, by 10% in the median."}, "notes": ["The parameters are for atoms at rest. Velocities are for the γ ray of 37.13 keV. The coupling is eQVzz, for the ground level's tabulated quadrupole moment Q of −543 mb (Stone, IAEA, INDC(NDS)-0833, 2021).", "The isomer shift is against InSb, from the density at the nucleus by a straight line that is fitted to the measured shifts of 16 sites. In our tests that line put InSb itself at +0.47 mm/s, and not at zero. How well it ranks similar crystals hasn't been tested.", "Spin–orbit coupling is left out, which can move the gradients at and beside Sb. In our tests it moved some heavy elements' by next to nothing, and Bi's in Bi₂Se₃ by over half.", "The remaining notes are on the crystal's structure and ground state.", "In our tests on thirteen oxides of pentavalent V, the gap in r²SCAN was from 13% narrower than the measured one to 30% wider, and more often wider."], "structure": {"cell": {"a": 5.16, "c": 10.686}, "sites": [["Sr", "2b", 0, 0, 0], ["V", "2c", "1/3", "2/3", 0.25], ["Sb", "2d", "2/3", "1/3", 0.25], ["O", "12i", 0.0142, 0.393, 0.149]], "relaxed_in": "r²SCAN", "starting_structure": "a calculated one from the Alexandria database"}, "values": {"sites": {"Sb": {"isomer_shift_mm_per_s": 7.8, "quadrupole_coupling_mm_per_s": -0.77, "Vzz_1e21_V_per_m2": 1.75, "asymmetry": 0, "Vzz_axis": "along c"}}}, "ground_state": {"method": "r²SCAN", "program": "dft", "energy_above_hull_meV_per_atom": 82, "magnetic_order": "none"}, "notes_on_the_results": {"notes": ["By Löwdin's projections, Sb's valence shell holds 0.97 s and 1.73 p electrons, of which the p orbital along the axis of Vzz holds 0.57 electrons, and the two across it 0.58 each on average. These counts move charge from anions to cations, so they compare only between sites with like neighbours, and to about 0.03 electron. In our tests an imbalance of under 0.2 electron followed the gradient poorly. In a few test crystals an s electron was worth about −19 mm/s of shift, and a p electron +1."]}, "run_times": {"this_property": ["r²SCAN single point with electric field gradients (18 atoms, 196 k-points): 12 s on 4 vCPUs (AMD EPYC).", "r²SCAN single point (18 atoms, 196 k-points): 18 s on 4 vCPUs (AMD EPYC).", "Together these used 2.0 vCPU-minutes."]}}